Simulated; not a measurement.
{"formula": "KMo2O2(PO4)(P2O7)", "space_group": "C2/c", "property": "infrared spectrum", "method": {"name": "r²SCAN+U (U = 2.7 eV on Mo), from the harmonic vibrations at Γ and the Born charges, with those charges from Berry phases, and with the electronic permittivity in HSE06", "program": "dft", "known_error": "In our tests of r²SCAN on 200 measured infrared and Raman lines of 41 crystals, half of the frequencies were within 1.6% and nine in ten within 7%, soft ones worst, but no intensity was compared with a measurement; none of those tests was on a magnet."}, "notes": ["In our tests HSE06's electronic permittivity was 5% below the measured one in MnO, and 7 to 25% below PBEsol+U's in four oxides.", "By symmetry, the optical modes are 26Ag + 28Bg, seen in Raman spectra alone; and 28Au + 29Bu, seen in infrared spectra alone.", "Only a few kinds of bond are examined in naming a mode's motion, so it may also stretch others.", "The lines are at their harmonic, transverse frequencies, and a negative one is imaginary. Stability away from Γ wasn't calculated. Intensities are areas, averaged over directions and for a mole of the formula as it's written. A relative one has the largest as 100, and is null where symmetry forbids the line. Brackets give the direction of the field that is absorbed. Only the main shares of the kinetic energy are given.", "The remaining notes are on the crystal's structure and ground state.", "The gap in r²SCAN+U may be too narrow, but a U on Mo or W can also open a gap in a crystal that is really a metal.", "r²SCAN+U can choose the wrong magnetic order, or give one to a crystal that really has none.", "A U can give moments to a compound with one d electron that really has none, as it does the metal SrVO₃, and VO₂, whose ions really pair."], "caution": "Some of these results are doubtful; see the notes after them.", "values": {"infrared_active_lines": 57, "strongest_line_cm-1": 982, "its_intensity_km_per_mol": 3644, "total_intensity_km_per_mol": 16126, "highest_polar_longitudinal_frequency_cm-1": 1259, "lines": [{"frequency_cm-1": -16, "symmetry": "Bu (⊥ b)", "relative_intensity": 0, "raman_active": false, "kinetic_energy": "K 95%"}, {"frequency_cm-1": 30, "symmetry": "Au (∥ b)", "relative_intensity": 0, "raman_active": false, "kinetic_energy": "K 94%"}, {"frequency_cm-1": 44, "symmetry": "Bg", "relative_intensity": null, "raman_active": true, "kinetic_energy": "O 82%"}, {"frequency_cm-1": 65, "symmetry": "Bu (⊥ b)", "relative_intensity": 0, "raman_active": false, "kinetic_energy": "K 93%"}, {"frequency_cm-1": 69, "symmetry": "Bg", "relative_intensity": null, "raman_active": true, "kinetic_energy": "Mo 49%, O 47%"}, {"frequency_cm-1": 83, "symmetry": "Au (∥ b)", "relative_intensity": 0, "raman_active": false, "kinetic_energy": "K 91%"}, {"frequency_cm-1": 93, "symmetry": "Bu (⊥ b)", "relative_intensity": 0, "raman_active": false, "kinetic_energy": "Mo 51%, O 39%"}, {"frequency_cm-1": 104, "symmetry": "Bg", "relative_intensity": null, "raman_active": true, "kinetic_energy": "O 51%, Mo 44%"}, {"frequency_cm-1": 110, "symmetry": "Au (∥ b)", "relative_intensity": 0, "raman_active": false, "kinetic_energy": "O 50%, Mo 27%, K 23%"}, {"frequency_cm-1": 110, "symmetry": "Ag", "relative_intensity": null, "raman_active": true, "kinetic_energy": "O 67%, Mo 27%"}, {"frequency_cm-1": 113, "symmetry": "Bu (⊥ b)", "relative_intensity": 0, "raman_active": false, "kinetic_energy": "O 70%, P 17%"}, {"frequency_cm-1": 115, "symmetry": "Ag", "relative_intensity": null, "raman_active": true, "kinetic_energy": "O 68%, Mo 20%"}, {"frequency_cm-1": 131, "symmetry": "Bu (⊥ b)", "relative_intensity": 0, "raman_active": false, "kinetic_energy": "O 84%"}, {"frequency_cm-1": 132, "symmetry": "Bg", "relative_intensity": null, "raman_active": true, "kinetic_energy": "O 61%, P 33%"}, {"frequency_cm-1": 134, "symmetry": "Ag", "relative_intensity": null, "raman_active": true, "kinetic_energy": "Mo 65%, O 34%"}, {"frequency_cm-1": 139, "symmetry": "Au (∥ b)", "relative_intensity": 0, "raman_active": false, "kinetic_energy": "O 79%"}, {"frequency_cm-1": 148, "symmetry": "Bg", "relative_intensity": null, "raman_active": true, "kinetic_energy": "O 56%, P 23%, Mo 21%"}, {"frequency_cm-1": 154, "symmetry": "Au (∥ b)", "relative_intensity": 0, "raman_active": false, "kinetic_energy": "K 71%, O 19%"}, {"frequency_cm-1": 156, "symmetry": "Bu (⊥ b)", "relative_intensity": 2, "raman_active": false, "kinetic_energy": "K 71%, O 24%"}, {"frequency_cm-1": 160, "symmetry": "Ag", "relative_intensity": null, "raman_active": true, "kinetic_energy": "O 52%, P 26%, Mo 22%"}, {"frequency_cm-1": 165, "symmetry": "Bu (⊥ b)", "relative_intensity": 0, "raman_active": false, "kinetic_energy": "O 77%"}, {"frequency_cm-1": 178, "symmetry": "Au (∥ b)", "relative_intensity": 1, "raman_active": false, "kinetic_energy": "Mo 48%, O 39%"}, {"frequency_cm-1": 180, "symmetry": "Ag", "relative_intensity": null, "raman_active": true, "kinetic_energy": "O 66%, Mo 24%"}, {"frequency_cm-1": 185, "symmetry": "Ag", "relative_intensity": null, "raman_active": true, "kinetic_energy": "O 78%, P 17%"}, {"frequency_cm-1": 187, "symmetry": "Bg", "relative_intensity": null, "raman_active": true, "kinetic_energy": "O 69%, Mo 25%"}, {"frequency_cm-1": 190, "symmetry": "Au (∥ b)", "relative_intensity": 0, "raman_active": false, "kinetic_energy": "O 70%"}, {"frequency_cm-1": 198, "symmetry": "Bu (⊥ b)", "relative_intensity": 0, "raman_active": false, "kinetic_energy": "O 73%"}, {"frequency_cm-1": 199, "symmetry": "Au (∥ b)", "relative_intensity": 0, "raman_active": false, "kinetic_energy": "O 76%, P 17%"}, {"frequency_cm-1": 212, "symmetry": "Bu (⊥ b)", "relative_intensity": 1, "raman_active": false, "kinetic_energy": "O 91%"}, {"frequency_cm-1": 219, "symmetry": "Bg", "relative_intensity": null, "raman_active": true, "kinetic_energy": "O 75%"}, {"frequency_cm-1": 225, "symmetry": "Bg", "relative_intensity": null, "raman_active": true, "kinetic_energy": "O 65%, Mo 29%"}, {"frequency_cm-1": 228, "symmetry": "Au (∥ b)", "relative_intensity": 2, "raman_active": false, "kinetic_energy": "O 75%, Mo 17%"}, {"frequency_cm-1": 230, "symmetry": "Ag", "relative_intensity": null, "raman_active": true, "kinetic_energy": "O 83%"}, {"frequency_cm-1": 245, "symmetry": "Bg", "relative_intensity": null, "raman_active": true, "kinetic_energy": "O 81%"}, {"frequency_cm-1": 246, "symmetry": "Bu (⊥ b)", "relative_intensity": 2, "raman_active": false, "kinetic_energy": "O 84%"}, {"frequency_cm-1": 253, "symmetry": "Ag", "relative_intensity": null, "raman_active": true, "kinetic_energy": "O 71%, Mo 23%"}, {"frequency_cm-1": 253, "symmetry": "Bg", "relative_intensity": null, "raman_active": true, "kinetic_energy": "O 81%, P 18%"}, {"frequency_cm-1": 258, "symmetry": "Bu (⊥ b)", "relative_intensity": 4, "raman_active": false, "kinetic_energy": "O 78%, Mo 18%"}, {"frequency_cm-1": 261, "symmetry": "Au (∥ b)", "relative_intensity": 1, "raman_active": false, "kinetic_energy": "O 78%"}, {"frequency_cm-1": 273, "symmetry": "Ag", "relative_intensity": null, "raman_active": true, "kinetic_energy": "O 66%, Mo 24%"}, {"frequency_cm-1": 276, "symmetry": "Bu (⊥ b)", "relative_intensity": 17, "raman_active": false, "kinetic_energy": "O 69%, Mo 30%"}, {"frequency_cm-1": 279, "symmetry": "Au (∥ b)", "relative_intensity": 3, "raman_active": false, "kinetic_energy": "O 48%, Mo 46%"}, {"frequency_cm-1": 295, "symmetry": "Bg", "relative_intensity": null, "raman_active": true, "kinetic_energy": "O 75%, P 16%"}, {"frequency_cm-1": 308, "symmetry": "Au (∥ b)", "relative_intensity": 1, "raman_active": false, "kinetic_energy": "O 80%, Mo 20%"}, {"frequency_cm-1": 311, "symmetry": "Ag", "relative_intensity": null, "raman_active": true, "kinetic_energy": "O 97%"}, {"frequency_cm-1": 316, "symmetry": "Bu (⊥ b)", "relative_intensity": 1, "raman_active": false, "kinetic_energy": "O 71%, P 23%"}, {"frequency_cm-1": 317, "symmetry": "Bg", "relative_intensity": null, "raman_active": true, "kinetic_energy": "O 78%"}, {"frequency_cm-1": 325, "symmetry": "Bg", "relative_intensity": null, "raman_active": true, "kinetic_energy": "O 84%"}, {"frequency_cm-1": 340, "symmetry": "Au (∥ b)", "relative_intensity": 4, "raman_active": false, "kinetic_energy": "O 97%"}, {"frequency_cm-1": 344, "symmetry": "Ag", "relative_intensity": null, "raman_active": true, "kinetic_energy": "O 78%, Mo 17%"}, {"frequency_cm-1": 348, "symmetry": "Bu (⊥ b)", "relative_intensity": 7, "raman_active": false, "kinetic_energy": "O 79%"}, {"frequency_cm-1": 360, "symmetry": "Au (∥ b)", "relative_intensity": 3, "raman_active": false, "kinetic_energy": "O 85%"}, {"frequency_cm-1": 360, "symmetry": "Bg", "relative_intensity": null, "raman_active": true, "kinetic_energy": "O 74%, Mo 16%"}, {"frequency_cm-1": 363, "symmetry": "Bu (⊥ b)", "relative_intensity": 11, "raman_active": false, "kinetic_energy": "O 70%, Mo 16%"}, {"frequency_cm-1": 366, "symmetry": "Ag", "relative_intensity": null, "raman_active": true, "kinetic_energy": "O 86%"}, {"frequency_cm-1": 377, "symmetry": "Bg", "relative_intensity": null, "raman_active": true, "kinetic_energy": "O 75%"}, {"frequency_cm-1": 378, "symmetry": "Bu (⊥ b)", "relative_intensity": 9, "raman_active": false, "kinetic_energy": "O 67%, Mo 21%"}, {"frequency_cm-1": 382, "symmetry": "Au (∥ b)", "relative_intensity": 5, "raman_active": false, "kinetic_energy": "O 77%, P 18%"}, {"frequency_cm-1": 397, "symmetry": "Ag", "relative_intensity": null, "raman_active": true, "kinetic_energy": "O 64%, P 19%, Mo 17%"}, {"frequency_cm-1": 428, "symmetry": "Au (∥ b)", "relative_intensity": 0, "raman_active": false, "kinetic_energy": "O 91%"}, {"frequency_cm-1": 448, "symmetry": "Bu (⊥ b)", "relative_intensity": 0, "raman_active": false, "kinetic_energy": "O 81%, P 18%"}, {"frequency_cm-1": 449, "symmetry": "Ag", "relative_intensity": null, "raman_active": true, "kinetic_energy": "O 90%"}, {"frequency_cm-1": 450, "symmetry": "Bg", "relative_intensity": null, "raman_active": true, "kinetic_energy": "O 82%, P 17%"}, {"frequency_cm-1": 454, "symmetry": "Au (∥ b)", "relative_intensity": 0, "raman_active": false, "kinetic_energy": "O 87%"}, {"frequency_cm-1": 455, "symmetry": "Ag", "relative_intensity": null, "raman_active": true, "kinetic_energy": "O 95%"}, {"frequency_cm-1": 482, "symmetry": "Au (∥ b)", "relative_intensity": 0, "raman_active": false, "kinetic_energy": "O 69%, P 25%"}, {"frequency_cm-1": 490, "symmetry": "Ag", "relative_intensity": null, "raman_active": true, "kinetic_energy": "O 77%, P 18%"}, {"frequency_cm-1": 518, "symmetry": "Bu (⊥ b)", "relative_intensity": 4, "raman_active": false, "kinetic_energy": "O 86%"}, {"frequency_cm-1": 527, "symmetry": "Bg", "relative_intensity": null, "raman_active": true, "kinetic_energy": "O 87%"}, {"frequency_cm-1": 567, "symmetry": "Ag", "relative_intensity": null, "raman_active": true, "kinetic_energy": "O 75%, P 23%"}, {"frequency_cm-1": 568, "symmetry": "Bg", "relative_intensity": null, "raman_active": true, "kinetic_energy": "O 68%, P 32%"}, {"frequency_cm-1": 570, "symmetry": "Bu (⊥ b)", "relative_intensity": 3, "raman_active": false, "kinetic_energy": "O 66%, P 33%"}, {"frequency_cm-1": 574, "symmetry": "Au (∥ b)", "relative_intensity": 0, "raman_active": false, "kinetic_energy": "O 77%, P 17%"}, {"frequency_cm-1": 578, "symmetry": "Bu (⊥ b)", "relative_intensity": 16, "raman_active": false, "kinetic_energy": "O 67%, P 27%"}, {"frequency_cm-1": 593, "symmetry": "Bg", "relative_intensity": null, "raman_active": true, "kinetic_energy": "O 71%, P 24%"}, {"frequency_cm-1": 600, "symmetry": "Bu (⊥ b)", "relative_intensity": 4, "raman_active": false, "kinetic_energy": "O 72%, P 24%"}, {"frequency_cm-1": 605, "symmetry": "Bg", "relative_intensity": null, "raman_active": true, "kinetic_energy": "O 67%, P 28%"}, {"frequency_cm-1": 606, "symmetry": "Bu (⊥ b)", "relative_intensity": 7, "raman_active": false, "kinetic_energy": "O 64%, P 33%"}, {"frequency_cm-1": 628, "symmetry": "Ag", "relative_intensity": null, "raman_active": true, "kinetic_energy": "O 77%, P 22%"}, {"frequency_cm-1": 629, "symmetry": "Au (∥ b)", "relative_intensity": 0, "raman_active": false, "kinetic_energy": "O 80%, P 19%"}, {"frequency_cm-1": 636, "symmetry": "Bg", "relative_intensity": null, "raman_active": true, "kinetic_energy": "O 70%, P 22%"}, {"frequency_cm-1": 644, "symmetry": "Ag", "relative_intensity": null, "raman_active": true, "kinetic_energy": "O 75%, P 19%"}, {"frequency_cm-1": 645, "symmetry": "Au (∥ b)", "relative_intensity": 0, "raman_active": false, "kinetic_energy": "O 70%, P 25%"}, {"frequency_cm-1": 783, "symmetry": "Ag", "relative_intensity": null, "raman_active": true, "kinetic_energy": "O 55%, P 45%", "motion": "stretches P–O"}, {"frequency_cm-1": 792, "symmetry": "Au (∥ b)", "relative_intensity": 6, "raman_active": false, "kinetic_energy": "O 55%, P 45%", "motion": "stretches P–O"}, {"frequency_cm-1": 890, "symmetry": "Bg", "relative_intensity": null, "raman_active": true, "kinetic_energy": "O 79%, P 21%", "motion": "stretches P–O"}, {"frequency_cm-1": 892, "symmetry": "Bu (⊥ b)", "relative_intensity": 8, "raman_active": false, "kinetic_energy": "O 79%, P 21%", "motion": "stretches P–O"}, {"frequency_cm-1": 982, "symmetry": "Bu (⊥ b)", "relative_intensity": 100, "raman_active": false, "kinetic_energy": "O 63%, P 37%", "motion": "stretches P–O"}, {"frequency_cm-1": 982, "symmetry": "Au (∥ b)", "relative_intensity": 25, "raman_active": false, "kinetic_energy": "O 78%, P 21%", "motion": "stretches P–O"}, {"frequency_cm-1": 985, "symmetry": "Ag", "relative_intensity": null, "raman_active": true, "kinetic_energy": "O 76%, P 23%", "motion": "stretches P–O"}, {"frequency_cm-1": 987, "symmetry": "Bg", "relative_intensity": null, "raman_active": true, "kinetic_energy": "O 59%, P 40%", "motion": "stretches P–O"}, {"frequency_cm-1": 992, "symmetry": "Bg", "relative_intensity": null, "raman_active": true, "kinetic_energy": "O 86%", "motion": "stretches P–O"}, {"frequency_cm-1": 996, "symmetry": "Bu (⊥ b)", "relative_intensity": 34, "raman_active": false, "kinetic_energy": "O 84%, P 15%", "motion": "stretches P–O"}, {"frequency_cm-1": 1005, "symmetry": "Au (∥ b)", "relative_intensity": 12, "raman_active": false, "kinetic_energy": "O 72%, P 26%", "motion": "stretches P–O"}, {"frequency_cm-1": 1014, "symmetry": "Ag", "relative_intensity": null, "raman_active": true, "kinetic_energy": "O 68%, P 28%", "motion": "stretches P–O"}, {"frequency_cm-1": 1016, "symmetry": "Bu (⊥ b)", "relative_intensity": 2, "raman_active": false, "kinetic_energy": "O 83%"}, {"frequency_cm-1": 1018, "symmetry": "Au (∥ b)", "relative_intensity": 14, "raman_active": false, "kinetic_energy": "O 85%"}, {"frequency_cm-1": 1020, "symmetry": "Bg", "relative_intensity": null, "raman_active": true, "kinetic_energy": "O 87%"}, {"frequency_cm-1": 1027, "symmetry": "Ag", "relative_intensity": null, "raman_active": true, "kinetic_energy": "O 77%"}, {"frequency_cm-1": 1028, "symmetry": "Bu (⊥ b)", "relative_intensity": 44, "raman_active": false, "kinetic_energy": "O 70%, P 30%", "motion": "stretches P–O"}, {"frequency_cm-1": 1037, "symmetry": "Bg", "relative_intensity": null, "raman_active": true, "kinetic_energy": "O 65%, P 34%", "motion": "stretches P–O"}, {"frequency_cm-1": 1048, "symmetry": "Ag", "relative_intensity": null, "raman_active": true, "kinetic_energy": "O 81%, P 17%", "motion": "stretches P–O"}, {"frequency_cm-1": 1050, "symmetry": "Au (∥ b)", "relative_intensity": 23, "raman_active": false, "kinetic_energy": "O 78%, P 22%", "motion": "stretches P–O"}, {"frequency_cm-1": 1064, "symmetry": "Ag", "relative_intensity": null, "raman_active": true, "kinetic_energy": "O 83%, P 17%", "motion": "stretches P–O"}, {"frequency_cm-1": 1091, "symmetry": "Au (∥ b)", "relative_intensity": 9, "raman_active": false, "kinetic_energy": "O 76%, P 24%", "motion": "stretches P–O"}, {"frequency_cm-1": 1106, "symmetry": "Bu (⊥ b)", "relative_intensity": 7, "raman_active": false, "kinetic_energy": "O 64%, P 36%", "motion": "stretches P–O"}, {"frequency_cm-1": 1119, "symmetry": "Bg", "relative_intensity": null, "raman_active": true, "kinetic_energy": "O 61%, P 39%", "motion": "stretches P–O"}, {"frequency_cm-1": 1172, "symmetry": "Ag", "relative_intensity": null, "raman_active": true, "kinetic_energy": "O 58%, P 41%", "motion": "stretches P–O"}, {"frequency_cm-1": 1198, "symmetry": "Bg", "relative_intensity": null, "raman_active": true, "kinetic_energy": "O 62%, P 38%", "motion": "stretches P–O"}, {"frequency_cm-1": 1203, "symmetry": "Bu (⊥ b)", "relative_intensity": 27, "raman_active": false, "kinetic_energy": "O 62%, P 38%", "motion": "stretches P–O"}, {"frequency_cm-1": 1228, "symmetry": "Au (∥ b)", "relative_intensity": 17, "raman_active": false, "kinetic_energy": "O 59%, P 41%", "motion": "stretches P–O"}]}, "structure": {"cell": {"a": 10.799, "b": 14.078, "c": 8.886, "beta": 126.53}, "sites": [["K", "4c", 0.25, 0.25, 0], ["Mo", "8f", 0.2453, 0.0804, 0.671], ["P", "4e", 0, 0.9892, 0.25], ["P", "8f", 0.0572, 0.2955, 0.4391], ["O", "4e", 0, 0.2393, 0.25], ["O", "8f", 0.0522, 0.0515, 0.4188], ["O", "8f", 0.0872, 0.3429, 0.0986], ["O", "8f", 0.1255, 0.2258, 0.5965], ["O", "8f", 0.1337, 0.0746, 0.7926], ["O", "8f", 0.1713, 0.3701, 0.4655], ["O", "8f", 0.1748, 0.4732, 0.7698]], "relaxed_in": "r²SCAN+U (U = 2.7 eV on Mo)", "starting_structure": "a measured one from the Crystallography Open Database"}, "ground_state": {"method": "r²SCAN+U", "program": "dft", "energy_above_hull_meV_per_atom": 0, "magnetic_order": "ferromagnetic", "kind_of_order_is_decided_in_this_method": false}, "notes_on_the_results": {"notes": ["The Born charges, as means over directions and each element's atoms, are 1.32 for K, 4.60 for Mo, 3.93 for P and −1.72 for O. A line's dipole needn't follow from the mean Born charges, since their principal values run from 1.04 to 1.65 for K, from 3.71 to 5.54 for Mo, from 2.69 to 4.70 for P and from −3.80 to −0.60 for O.", "The lowest vibration at Γ, at 16i cm⁻¹, is too near zero to tell whether the crystal would distort.", "The remaining notes are on the crystal's structure and ground state.", "The magnetic order is undecided, since the lowest states are too close to rank with confidence.", "The gap depends on the order: in r²SCAN+U and on the same k-points, another state, with opposed spins and no net moment, has a gap that is 0.13 eV wider."]}, "run_times": {"this_property": ["r²SCAN+U finite-difference Γ-point phonons with their ground state (38 atoms, 3×3×3 k-mesh, spin-polarised): 26 min on 16 vCPUs (Intel Xeon).", "r²SCAN+U single point with Berry-phase polarisation, 60 runs (38 atoms, 4×4×4 k-mesh, spin-polarised): 26 s to 2.4 min each on 16 vCPUs, summing to 89 min.", "HSE06 single point (38 atoms, 2×2×2 k-mesh, spin-polarised): 7.3 min on 16 vCPUs (Intel Xeon).", "HSE06 DFPT permittivity and Born charges with their ground state (38 atoms, 2×2×2 k-mesh, further k-points of its own for the field's response, spin-polarised): 7.0 min on 32 vCPUs (Intel Xeon).", "Together these used 36 vCPU-hours."]}}